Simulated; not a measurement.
{"formula": "MgSb2", "space_group": "Immm", "property": "electric field gradients and quadrupole couplings", "method": {"name": "r²SCAN+rVV10", "program": "dft", "known_error": "In our tests on 74 crystals, 83 quadrupole couplings of various elements lay typically 10% from the measured ones, and within 25% four times in five, though small ones can be far off."}, "notes": ["The gradients are for atoms at rest. Vzz is the tensor's principal value of largest size. A coupling is the size of eQVzz/h, for the isotope's tabulated quadrupole moment Q (Stone, IAEA, INDC(NDS)-0833, 2021). A site's number counts its element's sites in the structure's order.", "Spin–orbit coupling is left out, which can move the gradients at and beside Sb. In our tests it moved some heavy elements' by next to nothing, and Bi's in Bi₂Se₃ by over half."], "caution": "Some of these results are doubtful; see the notes after them.", "structure": {"cell": {"a": 5.345, "b": 5.959, "c": 9.741}, "sites": [["Mg", "4i", 0, 0, 0.3291], ["Sb", "2a", 0, 0, 0], ["Sb", "2d", 0.5, 0, 0.5], ["Sb", "4j", 0.5, 0, 0.1701]], "relaxed_in": "r²SCAN+rVV10", "starting_structure": "a calculated one from the Alexandria database"}, "values": {"sites": {"Mg": {"Vzz_1e21_V_per_m2": -1.01, "asymmetry": 0.64, "isotope": "25Mg", "quadrupole_coupling_size_MHz": 4.85, "highest_NQR_line_MHz": 1.36}, "Sb1": {"Vzz_1e21_V_per_m2": 19.2, "asymmetry": 0.21, "Vzz_axis": "along a", "isotope": "121Sb", "quadrupole_coupling_size_MHz": 252, "highest_NQR_line_MHz": 75.0}, "Sb2": {"Vzz_1e21_V_per_m2": -27.2, "asymmetry": 0.03, "Vzz_axis": "along a", "isotope": "121Sb", "quadrupole_coupling_size_MHz": 358, "highest_NQR_line_MHz": 107}, "Sb3": {"Vzz_1e21_V_per_m2": -36.1, "asymmetry": 0.48, "Vzz_axis": "along b (towards a neighbouring Mg)", "isotope": "121Sb", "quadrupole_coupling_size_MHz": 474, "highest_NQR_line_MHz": 137}}}, "ground_state": {"method": "r²SCAN+rVV10", "program": "dft", "energy_above_hull_meV_per_atom": 140, "magnetic_order": "none"}, "notes_on_the_results": {"notes": ["By Löwdin's projections, Sb1's p orbital along the axis of Vzz holds 0.91 electrons, and the two across it 1.15 each on average; Sb2's p orbital along the axis of Vzz holds 1.60 electrons, and the two across it 1.07 each on average; Sb3's p orbital along the axis of Vzz holds 1.64 electrons, and the two across it 1.15 each on average. These counts move charge from anions to cations, so they compare only between sites with like neighbours, and to about 0.03 electron. In our tests such counts followed large changes of a gradient, but not always those of about 10%.", "At Mg, a coarser mesh of k-points may change the gradient by up to a quarter, or by 0.04 × 10²¹ V/m² where it is small.", "The remaining notes are on the crystal's structure and ground state.", "The crystal's relaxation began in space group C2/m with 6 atoms in the primitive cell, and ended within 0.03 Å of the higher symmetry of space group Immm.", "Another structure of this formula, one built by analogy with a form of BaSb₂, in space group P2_1/m, lies 14 meV per atom below the crystal."]}, "run_times": {"this_property": ["r²SCAN+rVV10 single point with electric field gradients, 2 runs (6 atoms): 10 s (1,296 k-points) and 18 s (2,800 k-points) on 16 vCPUs (AMD EPYC).", "r²SCAN+rVV10 single point (6 atoms, 576 k-points): 23 s on 4 vCPUs (AMD EPYC).", "Together these used 9.0 vCPU-minutes."]}}